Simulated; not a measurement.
{"formula": "(NH4)4P2O7", "space_group": "C2/c", "property": "orbital make-up of the electronic states", "method": {"name": "r²SCAN+rVV10, with Löwdin's projections of the states", "program": "our DFT code", "known_error": "In our tests on 61 crystals, our DFT code and VASP agreed within 0.05 eV on a centre and 1 point on a share nine times in ten, but another choice of orbitals often changes a share by 10 to 60% of itself, and typically moves a centre by 0.1 eV, or by 0.3 for an early metal's d and 0.7 for a metal's p."}, "notes": ["Our DFT code projects the states on free atoms' orbitals, made orthogonal by Löwdin's method, and our own script averages over energy, so counts and shares are approximate.", "A shell's centre is the mean energy of the middle 80% of its filled states, over all its element's atoms, and its marks are the means around their 10% and 90% points. Its count includes its share of the bonds, so a formally empty shell has one too.", "What a shell has below the lowest energy that is counted, as in the 2s bands of N, O and F, is left out, so its count can be short.", "Energies are from the valence-band top, and states are counted down to −12 eV. A shell may have gaps between its marks, so its centre is a mean and needn't be a level. Weight in a distant band can pull a mark far out, and the centre too.", "The shares of the highest filled and the lowest empty state are means over any states that are degenerate with them. Those within 0.3 eV can differ, since a flatter band nearby can outweigh that state.", "The remaining notes are on the crystal's structure and ground state.", "In a crystal of molecules, the gap in r²SCAN+rVV10 was typically 35 to 45% narrower than by G₀W₀ in our tests."], "caution": "Some of these results are doubtful; see the notes after them.", "structure": {"cell": {"a": 11.664, "b": 6.467, "c": 13.618, "beta": 104.81}, "sites": [["N", "8f", 0.07, 0.1816, 0.1011], ["N", "8f", 0.233, 0.3657, 0.621], ["H", "8f", 0.0164, 0.2943, 0.1188], ["H", "8f", 0.0388, 0.0372, 0.1167], ["H", "8f", 0.0597, 0.1914, 0.0226], ["H", "8f", 0.1589, 0.2006, 0.1389], ["H", "8f", 0.1861, 0.3179, 0.6716], ["H", "8f", 0.179, 0.4006, 0.55], ["H", "8f", 0.2101, 0.2541, 0.3872], ["H", "8f", 0.2214, 0.0005, 0.3499], ["P", "8f", 0.0922, 0.3557, 0.8477], ["O", "4e", 0, 0.5385, 0.25], ["O", "8f", 0.0238, 0.1992, 0.8933], ["O", "8f", 0.1311, 0.4579, 0.4164], ["O", "8f", 0.1904, 0.2585, 0.8082]], "relaxed_in": "r²SCAN+rVV10", "starting_structure": "a measured one from the Crystallography Open Database"}, "values": {"filled_shells": {"N 2p": {"electrons_per_atom": 4.3, "centre_eV": -6.68, "lower_mark_eV": -7.4, "upper_mark_eV": -3.6}, "H 1s": {"electrons_per_atom": 0.5, "centre_eV": -6.97, "lower_mark_eV": -7.5, "upper_mark_eV": -6.2}, "P 3p": {"electrons_per_atom": 1.1, "centre_eV": -4.62, "lower_mark_eV": -8.4, "upper_mark_eV": -2.2}, "O 2p": {"electrons_per_atom": 5.1, "centre_eV": -2.27, "lower_mark_eV": -6.3, "upper_mark_eV": -0.3}}, "shares_within_0.3_eV_of_the_valence_band_top_percent": {"O 2p": 94, "N 2p": 4, "H 1s": 1, "the rest": 1}, "shares_within_0.3_eV_of_the_conduction_band_bottom_percent": {"H 1s": 47, "O 2p": 1, "the rest": 51}, "shares_of_the_highest_filled_state_percent": {"O 2p": 94, "N 2p": 5, "the rest": 1}, "shares_of_the_lowest_empty_state_percent": {"H 1s": 48, "the rest": 51}}, "ground_state": {"method": "r²SCAN+rVV10", "program": "our DFT code", "energy_above_hull_meV_per_atom": 0, "magnetic_order": "none"}, "notes_on_the_results": {"notes": ["The rest of the states lies in shells that aren't named, such as most elements' outer s, or in no orbital, as between the atoms. At the conduction-band bottom it is so large that the named shells are a poor description."]}, "run_times": {"this_property": ["Our DFT code, r²SCAN+rVV10 single point with density of states (58 atoms, 75 k-points, 500-point k-mesh for the density of states): 92 s on 16 vCPUs (AMD EPYC)."]}}